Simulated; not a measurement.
{"formula": "LiBaPu2N4", "space_group": "Cmcm", "property": "Bader charges", "method": {"name": "r²SCAN, with Bader's analysis of the density", "program": "our DFT code", "known_error": "In our tests on over 100 crystals, our DFT code's and VASP's mean charges of an element differed by 0.01 e in the median, and by about 0.3 e at most, in perchlorates, where our DFT code's match a calculation with all the electrons."}, "notes": ["Sites are numbered by element in the order of the structure's list, and are given only where an element's atoms differ by 0.05 e or more.", "A Bader charge is not an oxidation state: in a salt it's usually smaller, and in an alloy it also counts how the atoms share the space.", "Our own script averages the atoms' charges, and gives any maximum of the density on a bond between two like atoms of a non-metal or metalloid to those atoms.", "Electrons between the atoms, as in an electride, count as an atom's unless the density has a maximum there.", "The values leave out spin–orbit coupling.", "The remaining notes are on the crystal's structure and ground state.", "A partly filled 5f shell has several states in r²SCAN, and a calculation can end in one that is up to 0.1 eV per atom above the lowest, with another gap and another ranking of the magnetic orders. In our tests, r²SCAN's volumes for metals with moments on plutonium ran from 6% too small to 10% too large.", "The ground state's moments on plutonium are the spins alone, without the orbital moments that spin–orbit coupling brings. The real moments on plutonium, and their order, may be quite different, and in many such metals they vanish.", "DFT can miss strong correlation in the 5f bands of plutonium, so the real states at the Fermi level may be quite different.", "r²SCAN can give a metal moments that are too large, or that the real one lacks, and can choose the wrong order."], "caution": "The crystal's structure or ground state is in some doubt; see the notes after the results.", "structure": {"cell": {"a": 3.573, "b": 11.628, "c": 11.475}, "sites": [["Li", "4c", 0, 0.1742, 0.25], ["Ba", "4c", 0, 0.8999, 0.25], ["Pu", "8f", 0, 0.3656, 0.5593], ["N", "4a", 0, 0, 0], ["N", "4c", 0, 0.5865, 0.25], ["N", "8f", 0, 0.2533, 0.0976]], "relaxed_in": "r²SCAN", "starting_structure": "a calculated one from the Alexandria database"}, "values": {"mean_charges_e": {"Li": 0.85, "Ba": 1.39, "Pu": 2.01, "N": -1.56}, "charges_of_unlike_sites_e": {"N1": -1.55, "N2": -1.63, "N3": -1.54}, "mean_basin_volumes_Å3": {"Li": 2.7, "Ba": 23.6, "Pu": 16.9, "N": 14.8}}, "ground_state": {"method": "r²SCAN", "program": "our DFT code", "energy_above_hull_meV_per_atom": 0, "magnetic_order": "ferromagnetic"}, "notes_on_the_results": {"notes": ["The remaining notes are on the crystal's structure and ground state.", "The ground state's bands, in r²SCAN, touch or overlap only slightly, and that functional can close a real gap.", "Spin–orbit coupling takes the ground state's density of states at the Fermi level from 0.18 to 0.34 per eV per atom."]}, "run_times": {"this_property": ["Our DFT code, r²SCAN single point with Bader charges (16 atoms, 480 k-points, spin-polarised): 70 s on 16 vCPUs (AMD EPYC)."]}}